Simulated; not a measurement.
{"material": "amorphous Si₀.₇Sr₀.₃O₁.₇ on GaN", "family": "amorphous insulators on GaN and silicon carbide", "design": {"channel": "GaN", "host": "Si", "guest": "Sr", "share": 0.3, "nitrogen": 0}, "what": "one cell of amorphous Si₀.₇Sr₀.₃O₁.₇", "formula": "Sr12O68Si28", "method": "Quenched from the melt with the learned potential PET-MAD, which also gave the vibrations, and relaxed with its cell in r²SCAN (our DFT code). The gap with vibrations is from one snapshot, so its difference from the gap at rest is noisy. A gap is at Γ. It passes over one filled level for every 20 anions, and up to as many empty ones that are spread over fewer than ten atoms. The optical permittivity is from r²SCAN in VASP.", "check_against_measurements": {"summary": "Barriers for holes were compared with 18 photoemission values from three groups, mostly of simple oxides on GaN. A change of insulator within one group's values was 0.63 eV off, against 1.03 eV for predicting no change, but among the metal oxides alone it was hardly better than predicting no change. Barriers for electrons failed the same check (1.6 eV off, no better than no change), and oxynitrides, the interface's own dipole and the other properties are unchecked.", "properties": {"barrier for holes": {"bar": "missed, with an error in a change of 0.63 eV, where 0.5 was allowed and predicting no change gives 1.03", "least_change_taken_as_resolved": "0.65 eV"}}, "failed": {"barrier for electrons": "an error in a change of 1.63 eV, against a bar of 0.50 and 1.60 for predicting no change"}}, "known_limit": "Against 12 measured cases on GaN and SiC, ten of this method's conduction edges were within about 0.8 eV, as often high as low. MgO's was about 3 eV too low, and that of an oxide of Al and Ti 1.5 eV too high. So a change in the barrier for electrons between insulators was no better than predicting none.", "caveats": ["By our own rule, a cell is partly crystallised if its cations' strongest Bragg peak is over half a perfect crystal's. Glassy ones have 0.15 to 0.4 of it, and some lie between.", "The hybrid's gaps of these glasses can miss those of real films by about 2 eV either way. Silica's is 9.9 eV against a measured 8.9 (Afanas'ev and Stesmans, 2000), and MgO's barriers on GaN are 2.3 eV for holes and 0.1 for electrons, against a measured 1.2 and 2.8 (Supardan and colleagues, 2019)."], "quench_ps": 13.8, "partly_crystallised": false, "density_g_cm3": 2.754, "optical_permittivity_zz": 2.283, "gap_ev": {"r2scan": 4.707, "hse06": 5.764, "dielectric_dependent_pbe0": 8.364, "dielectric_dependent_pbe0_with_vibrations": 8.121}, "cations": {"Si": {"anions_around": 4.0, "median_bond_angstrom": 1.624}, "Sr": {"anions_around": 5.833, "median_bond_angstrom": 2.526}}, "largest_force_left_ev_angstrom": 0.021, "structure_from_learned_potential": {"lattice_angstrom": [[12.102, 0.0, 0.0], [0.0, 12.102, 0.0], [0.0, 0.0, 12.102]], "sites_fractional": [["O", 0.7157, 0.2189, 0.659], ["Si", 0.644, 0.0973, 0.2544], ["O", 0.3084, 0.6078, 0.9642], ["O", 0.7146, 0.2015, 0.208], ["Si", 0.6841, 0.2871, 0.102], ["Si", 0.3429, 0.3666, 0.3686], ["O", 0.335, 0.173, 0.6649], ["O", 0.4369, 0.3103, 0.2904], ["Si", 0.122, 0.9237, 0.217], ["O", 0.4835, 0.9496, 0.7941], ["O", 0.7159, 0.7511, 0.8291], ["Sr", 0.8775, 0.0731, 0.3782], ["Si", 0.0631, 0.1778, 0.8841], ["O", 0.9847, 0.4897, 0.8207], ["O", 0.5721, 0.1404, 0.7795], ["O", 0.7331, 0.7835, 0.2472], ["Si", 0.4381, 0.6892, 0.6562], ["Si", 0.4542, 0.2318, 0.1826], ["O", 0.9246, 0.9337, 0.9934], ["O", 0.0736, 0.0976, 0.9919], ["O", 0.2228, 0.3579, 0.3153], ["O", 0.1043, 0.1094, 0.6203], ["O", 0.0695, 0.1002, 0.3989], ["O", 0.2396, 0.9759, 0.2468], ["O", 0.8043, 0.2527, 0.4471], ["Si", 0.1443, 0.0607, 0.4995], ["Sr", 0.1192, 0.8293, 0.6752], ["O", 0.526, 0.9108, 0.4499], ["O", 0.0316, 0.5137, 0.4576], ["O", 0.5481, 0.2913, 0.1061], ["O", 0.5658, 0.6956, 0.6904], ["O", 0.9424, 0.7104, 0.7666], ["O", 0.7561, 0.0243, 0.7752], ["Si", 0.5008, 0.0664, 0.8643], ["Sr", 0.3288, 0.8988, 0.4113], ["Sr", 0.7989, 0.8497, 0.6774], ["O", 0.7301, 0.599, 0.3543], ["O", 0.3608, 0.7118, 0.3496], ["O", 0.2197, 0.6152, 0.4879], ["O", 0.7076, 0.8465, 0.04], ["Sr", 0.8487, 0.4458, 0.4288], ["O", 0.9729, 0.1384, 0.7953], ["Si", 0.0281, 0.6122, 0.779], ["Sr", 0.1724, 0.1811, 0.2418], ["O", 0.9335, 0.4387, 0.2345], ["O", 0.3674, 0.6241, 0.7504], ["O", 0.5142, 0.1136, 0.2276], ["O", 0.5149, 0.6724, 0.9008], ["Si", 0.1747, 0.5995, 0.988], ["Si", 0.5734, 0.0283, 0.4835], ["O", 0.3391, 0.8026, 0.8689], ["Sr", 0.7507, 0.0382, 0.9732], ["Si", 0.8526, 0.4732, 0.1374], ["Si", 0.0171, 0.4289, 0.9378], ["O", 0.3767, 0.8142, 0.6549], ["O", 0.4782, 0.121, 0.5064], ["Si", 0.3418, 0.6147, 0.435], ["Sr", 0.8551, 0.7401, 0.9675], ["O", 0.6573, 0.0766, 0.3866], ["Si", 0.8012, 0.669, 0.2691], ["O", 0.8939, 0.1301, 0.5908], ["O", 0.736, 0.4072, 0.1363], ["Si", 0.3702, 0.888, 0.7691], ["Sr", 0.5649, 0.7316, 0.3616], ["O", 0.0795, 0.8371, 0.3085], ["O", 0.5352, 0.8529, 0.1932], ["O", 0.0389, 0.7293, 0.4999], ["Si", 0.0287, 0.9837, 0.0506], ["Si", 0.3626, 0.1817, 0.5341], ["O", 0.4321, 0.6382, 0.5343], ["O", 0.3582, 0.3073, 0.4906], ["Si", 0.3845, 0.6718, 0.8771], ["O", 0.1819, 0.1807, 0.8244], ["O", 0.7039, 0.9933, 0.1948], ["O", 0.7349, 0.2469, 0.9878], ["Si", 0.8228, 0.2479, 0.5773], ["Si", 0.6628, 0.8645, 0.16], ["Sr", 0.1098, 0.5274, 0.2651], ["Si", 0.6238, 0.6584, 0.8141], ["Si", 0.98, 0.7941, 0.3937], ["Si", 0.2862, 0.1161, 0.7747], ["O", 0.1676, 0.9315, 0.5158], ["O", 0.6676, 0.5352, 0.8157], ["O", 0.8643, 0.3622, 0.6269], ["O", 0.9252, 0.6956, 0.3166], ["Si", 0.6757, 0.0983, 0.7037], ["O", 0.137, 0.467, 0.9797], ["O", 0.1163, 0.6534, 0.8752], ["Si", 0.0906, 0.6051, 0.5267], ["O", 0.6474, 0.0198, 0.5956], ["O", 0.022, 0.019, 0.187], ["O", 0.2691, 0.979, 0.755], ["O", 0.8955, 0.8824, 0.4377], ["Si", 0.9837, 0.0771, 0.6752], ["O", 0.9114, 0.4629, 0.0143], ["O", 0.377, 0.1196, 0.8729], ["O", 0.5469, 0.0434, 0.9834], ["O", 0.1273, 0.8933, 0.082], ["Sr", 0.399, 0.9798, 0.1043], ["O", 0.9718, 0.9477, 0.6886], ["O", 0.0196, 0.2967, 0.9258], ["Sr", 0.7675, 0.3742, 0.8102], ["O", 0.096, 0.6004, 0.6619], ["O", 0.3745, 0.4963, 0.3843], ["O", 0.269, 0.1122, 0.467], ["O", 0.8222, 0.6077, 0.1475], ["O", 0.1352, 0.6411, 0.1037], ["O", 0.3426, 0.185, 0.1329]]}, "structure_after_r2scan": {"lattice_angstrom": [[12.199, 0.458, 0.289], [0.458, 11.862, 0.263], [0.289, 0.263, 12.219]], "sites_fractional": [["O", 0.7074, 0.2285, 0.6625], ["Si", 0.6436, 0.0983, 0.2565], ["O", 0.3086, 0.5887, 0.9635], ["O", 0.719, 0.1996, 0.2141], ["Si", 0.6937, 0.2914, 0.1081], ["Si", 0.3302, 0.379, 0.3655], ["O", 0.3253, 0.1742, 0.659], ["O", 0.4343, 0.3355, 0.2862], ["Si", 0.1212, 0.9299, 0.2158], ["O", 0.4821, 0.9346, 0.7898], ["O", 0.6978, 0.7612, 0.8156], ["Sr", 0.8785, 0.0944, 0.3699], ["Si", 0.0493, 0.1677, 0.8768], ["O", 0.987, 0.4858, 0.8262], ["O", 0.5518, 0.1362, 0.763], ["O", 0.7263, 0.783, 0.2567], ["Si", 0.4468, 0.6636, 0.6573], ["Si", 0.4577, 0.2525, 0.1844], ["O", 0.9133, 0.913, 0.0147], ["O", 0.0546, 0.073, 0.9746], ["O", 0.2176, 0.3619, 0.3106], ["O", 0.098, 0.1154, 0.6097], ["O", 0.0704, 0.1166, 0.3915], ["O", 0.2328, 0.988, 0.2345], ["O", 0.7983, 0.2685, 0.4515], ["Si", 0.1459, 0.0712, 0.4895], ["Sr", 0.1402, 0.8258, 0.6593], ["O", 0.5394, 0.9068, 0.4673], ["O", 0.0625, 0.5211, 0.4528], ["O", 0.5582, 0.3061, 0.1107], ["O", 0.5741, 0.6578, 0.6859], ["O", 0.9359, 0.7112, 0.78], ["O", 0.7505, 0.0284, 0.7771], ["Si", 0.4919, 0.0547, 0.852], ["Sr", 0.3522, 0.9254, 0.3911], ["Sr", 0.8125, 0.8558, 0.6768], ["O", 0.7519, 0.6004, 0.3758], ["O", 0.3747, 0.7291, 0.3692], ["O", 0.2227, 0.6523, 0.514], ["O", 0.6856, 0.8369, 0.0485], ["Sr", 0.8809, 0.4477, 0.4426], ["O", 0.9618, 0.1492, 0.7857], ["Si", 0.027, 0.6099, 0.7809], ["Sr", 0.1655, 0.2001, 0.2294], ["O", 0.9461, 0.4238, 0.2407], ["O", 0.3744, 0.6024, 0.7541], ["O", 0.5148, 0.1278, 0.2348], ["O", 0.5137, 0.6568, 0.8954], ["Si", 0.1743, 0.5839, 0.9761], ["Si", 0.5796, 0.027, 0.4887], ["O", 0.3341, 0.7886, 0.8623], ["Sr", 0.7427, 0.0311, 0.9741], ["Si", 0.8622, 0.4673, 0.1493], ["Si", 0.0208, 0.4215, 0.9417], ["O", 0.3907, 0.7975, 0.6543], ["O", 0.4743, 0.1202, 0.5019], ["Si", 0.3395, 0.6276, 0.4469], ["Sr", 0.8285, 0.7214, 0.9639], ["O", 0.6599, 0.0726, 0.3859], ["Si", 0.8096, 0.6719, 0.2794], ["O", 0.8864, 0.1252, 0.589], ["O", 0.7488, 0.4052, 0.1436], ["Si", 0.3747, 0.8741, 0.7636], ["Sr", 0.5748, 0.7246, 0.3883], ["O", 0.0837, 0.8411, 0.3121], ["O", 0.5257, 0.8675, 0.2174], ["O", 0.0243, 0.7366, 0.5019], ["Si", 0.0161, 0.9677, 0.0549], ["Si", 0.3561, 0.1868, 0.5292], ["O", 0.4363, 0.6118, 0.5388], ["O", 0.3507, 0.3171, 0.4866], ["Si", 0.3849, 0.6544, 0.8756], ["O", 0.1684, 0.1698, 0.8159], ["O", 0.6948, 0.9933, 0.1869], ["O", 0.7445, 0.2451, 0.9952], ["Si", 0.8155, 0.251, 0.5794], ["Si", 0.6511, 0.8648, 0.1701], ["Sr", 0.1102, 0.5388, 0.2562], ["Si", 0.6288, 0.6528, 0.8124], ["Si", 0.9767, 0.8036, 0.39], ["Si", 0.2792, 0.1079, 0.7668], ["O", 0.1811, 0.9385, 0.5015], ["O", 0.7003, 0.5386, 0.8395], ["O", 0.8679, 0.3554, 0.629], ["O", 0.931, 0.7058, 0.3133], ["Si", 0.6699, 0.1035, 0.7013], ["O", 0.1419, 0.4486, 0.974], ["O", 0.1261, 0.6389, 0.8594], ["Si", 0.0956, 0.615, 0.5276], ["O", 0.6552, 0.0273, 0.5942], ["O", 0.0125, 0.0225, 0.1839], ["O", 0.2727, 0.9712, 0.7414], ["O", 0.8877, 0.8979, 0.4282], ["Si", 0.9823, 0.0796, 0.6711], ["O", 0.9212, 0.4657, 0.0253], ["O", 0.363, 0.1051, 0.8661], ["O", 0.5416, 0.04, 0.9682], ["O", 0.1251, 0.8843, 0.0893], ["Sr", 0.4031, 0.0026, 0.104], ["O", 0.9846, 0.9472, 0.6935], ["O", 0.0123, 0.2876, 0.9308], ["Sr", 0.7882, 0.3624, 0.8187], ["O", 0.0837, 0.5949, 0.6592], ["O", 0.3364, 0.5139, 0.381], ["O", 0.2677, 0.1258, 0.4604], ["O", 0.8284, 0.6047, 0.1634], ["O", 0.1211, 0.6324, 0.0844], ["O", 0.3511, 0.2102, 0.1342]]}, "run_times": ["r²SCAN and HSE06 on the channel's crystal in our DFT code (4 atoms): 11 s on 16 vCPUs (Intel Xeon).", "melt, quench and vibrations of the glass with PET-MAD, 6 runs (108 atoms): 1,005 to 2,732 s each on 4 vCPUs (AMD EPYC, Intel Xeon).", "r²SCAN relaxation of the glass in our DFT code, 6 runs (108 atoms): 101 to 425 s each on 16 vCPUs (AMD EPYC, Intel Xeon).", "levels of the glass in our DFT code, once with HSE06 and twice with dielectric-dependent PBE0, 6 runs (108 atoms): 180 to 678 s each on 16 vCPUs (AMD EPYC, Intel Xeon).", "melt and quench of the insulator on the channel with PET-MAD, 10 runs (293 atoms): 996 to 2,122 s each on 16 vCPUs (AMD EPYC, Intel Xeon).", "r²SCAN relaxation of the stack in our DFT code, 10 runs (383 atoms): 360 to 861 s each on 16 vCPUs (AMD EPYC, Intel Xeon)."]}